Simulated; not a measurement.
{"title": "Infrared bands before and after a step. H* + H* → H₂(g), with one atom from each of two neighbouring top atoms that aren't dimerised (SiH–H and GeH–H) on H-covered Si(001)-2×1", "sort": "recombinative desorption", "process": "epitaxy on Si from the vapour, or its doping, pretreatment or contamination", "equation": "H* + H* → H₂(g)", "surface": "H-covered Si(001)-2×1: rows of dimers, of which one in eight is opened into two units like those of the dihydride. Each dangling bond bears H. The site is two neighbouring top atoms that aren't dimerised (Si and Ge), which each bear H. Each also has an outer H. In this step one atom leaves each of the two, so that they can dimerise. Both can instead leave one of them, which for H₂ on Si has a far lower barrier, so this needn't be the face's own. In the equation, * marks a group on the surface.", "series": [{"series": "recombinative desorption, as the site changes (reaction: H* + H* → H₂(g); crystal: Si; face: (001)-2×1; cover of the other sites: H; site's atoms: Si and Ge)", "what_changes": "the site", "here": "with one atom from each of two neighbouring top atoms that aren't dimerised (SiH–H and GeH–H)"}, {"series": "recombinative desorption, as the site's atoms change (reaction: H* + H* → H₂(g); crystal: Si; face: (001)-2×1; cover of the other sites: H; site: two neighbouring top atoms that aren't dimerised)", "what_changes": "the site's atoms", "here": "with one atom from each of two neighbouring top atoms that aren't dimerised (SiH–H and GeH–H)"}, {"series": "recombinative desorption, as the reaction changes (crystal: Si; face: (001)-2×1; cover of the other sites: H; site: two neighbouring top atoms that aren't dimerised; site's atoms: Si and Ge)", "what_changes": "the reaction", "here": "H* + H* → H₂(g), with one atom from each of two neighbouring top atoms that aren't dimerised (SiH–H and GeH–H)"}], "method": {"structures": "The slab has 7 atomic layers, and was built at the bulk's r²SCAN+rVV10 lattice constants. Its lowest two layers are held, as is the underside's ending of H. The top's reconstruction and cover were chosen, and weren't tested against others. A learned potential (or in a few steps a rule) proposed the step's product, and r²SCAN+rVV10 in our DFT code relaxed it and the surface before the step. Lower forms may exist. The periodic cell is 15.37 by 15.37 Å at 90°, with about 10 Å of vacuum along z. For this record each method relaxed all but the 64 held atoms again, in that same cell, by our quasi-Newton optimiser on VASP's forces, to 0.015 eV/Å unless a doubt says otherwise.", "dft": "Plane-wave PAW DFT in VASP 6.6.1, with a cutoff of 520 eV, the single k-point (0.25, 0.25), Gaussian smearing of 0.02 eV, a dipole correction, and no spin unless a note says so. A value is r²SCAN+rVV10's unless it names another method.", "vibrations": "Each method's force constants are from central differences of its forces, at ±0.03 Å, or ±0.015 Å for an H on C, N, O, F or another H. Only the atoms whose positions are listed move: the added and the reacting groups, some other groups whose bond to H the step stretches, shortens or turns, and some of the atoms that hold them. The others are held in place, and atoms that a translation of the slab relates share their constants.", "bands": "A band gathers nearby modes with one assignment, and gives their summed intensity and their mean wavenumber, weighted by the intensities of r²SCAN+rVV10's modes. Another method's modes, and those with every moving H replaced by D, are matched by overlap, and left out where that is poor. Modes under 300 cm⁻¹ aren't given, nor the slab's own, nor most that are dark because like groups move out of phase. A band's coupling is the kinetic energy that the held neighbours would have as free masses, as a share of its own. It's stated from 4%, where the band is less sure, and the band is left out from 8%, or from 30% for a ligand's own motion. Some that are given still lie among the slab's own phonons, and would mix with them.", "assignments": "Our code makes the assignments, by each bond's share of the potential energy and the bends' kinetic energies. Shares are rough for bends, and for bonds in a ring or a bridge, so a name with a share under half is unsure too. “On” lists a group's bonded neighbours, and a dash says nothing of a bond's order. A force constant is the Cartesian one between the bond's two atoms, along the bond, and not a valence one.", "intensities": "An intensity is the usual double-harmonic one, per mole of cells, for only the named directions of the field. The normal one is from the slope of the whole cell's dipole, so it includes the slab's screening, and is that for a field in the vacuum. That slope is found from the forces in fields of ±0.1 V/Å. The in-plane one sums both directions, from PBEsol's Born charges by perturbation theory, with no dipole correction. These are rough on so few k-points, and what their sum misses zero by is taken off the slab's own heavy atoms. ", "anharmonicity": "“With anharmonicity” is an estimate for stretches of H, which takes each bond as a Morse oscillator whose exponent is from DFT's forces at ±0.06 Å, with one exponent for all of a carbon's H. It's rough for hydrogen-bonded groups."}, "known_errors": ["Against 31 measured bands of groups on semiconductors, r²SCAN+rVV10's wavenumbers (with anharmonicity for stretches of H, and otherwise harmonic) are a median 0.6% off, or 12 cm⁻¹, with 12 too high. 30 are within 6%, and the worst is 7% off. Of 23 differences of 20 cm⁻¹ or more between like bands, 23 have the right sign, and their median error is 30%. That passed our marks, which were a median of 2.5%, nine in ten within 6%, four signs in five, and differences to 50%.", "Intensities weren't checked on surfaces. In 21 measured bands of 8 small gases, r²SCAN+rVV10's are a median 18% off, and lie between 0.7 and 1.6 times the measured ones, which are themselves unsure by 10 to 20%.", "On 10 structures, letting one more shell of atoms move moved the bands above 1200 cm⁻¹ by a median of under 0.1% (at most 0.9%), and moved or split the lower ones by a median 0.7% (at most 7.4%). The former's intensities of over 10 km/mol changed by a median of under 1% (at most 87%).", "On 10 structures, a cutoff of 800 eV with finer grids (or on a metal a finer k-mesh and semicore shells) moved the bands above 1200 cm⁻¹ by a median 0.4% (at most 0.9%), and moved or split the lower ones by a median 0.2% (at most 2.1%). The former's intensities of over 10 km/mol changed by a median 3% (at most 25%).", "Wavenumbers are unscaled, and are for this one structure at rest, with its periodic images moving in phase. Overtones, Fermi resonances, line widths, temperature, other conformers and sites, and coupling to groups that are held are all left out."], "before_the_step": {"moving_atoms": "GeSiH₄", "modes_given": "11 of 18", "bands": [{"assignment": "Si–H stretch of SiH₂ on two Si", "at": "Si11", "modes": 1, "harmonic_per_cm": {"r²SCAN+rVV10": 2199, "rev-vdW-DF2": 2127, "PBEsol": 2120}, "with_anharmonicity_per_cm": 2120, "harmonic_with_D_per_cm": 1584, "bond_Å": {"r²SCAN+rVV10": 1.486, "rev-vdW-DF2": 1.498, "PBEsol": 1.502}, "force_constant_eV_per_Å2": 16.4}, {"assignment": "Si–H stretch of SiH₂ on two Si", "at": "Si11", "modes": 1, "harmonic_per_cm": {"r²SCAN+rVV10": 2162, "rev-vdW-DF2": 2091, "PBEsol": 2082}, "with_anharmonicity_per_cm": 2085, "harmonic_with_D_per_cm": 1550, "bond_Å": {"r²SCAN+rVV10": 1.493, "rev-vdW-DF2": 1.505, "PBEsol": 1.509}, "force_constant_eV_per_Å2": 15.9}, {"assignment": "Ge–H stretch of GeH₂ on two Si", "at": "Ge12", "modes": 1, "harmonic_per_cm": {"r²SCAN+rVV10": 2122, "rev-vdW-DF2": 2038, "PBEsol": 2051}, "with_anharmonicity_per_cm": 2044, "harmonic_with_D_per_cm": 1512, "normal_intensity_km_per_mol": {"r²SCAN+rVV10": 9.6, "rev-vdW-DF2": 8.3, "PBEsol": 9.2}, "in_plane_intensity_km_per_mol": {"PBEsol": 160}, "bond_Å": {"r²SCAN+rVV10": 1.53, "rev-vdW-DF2": 1.544, "PBEsol": 1.54}, "force_constant_eV_per_Å2": 15.6}, {"assignment": "Ge–H stretch of GeH₂ on two Si", "at": "Ge12", "modes": 1, "harmonic_per_cm": {"r²SCAN+rVV10": 2083, "rev-vdW-DF2": 1999, "PBEsol": 2003}, "with_anharmonicity_per_cm": 2004, "harmonic_with_D_per_cm": 1481, "normal_intensity_km_per_mol": {"r²SCAN+rVV10": 7.6, "rev-vdW-DF2": 8.2, "PBEsol": 7.6}, "in_plane_intensity_km_per_mol": {"PBEsol": 190}, "bond_Å": {"r²SCAN+rVV10": 1.538, "rev-vdW-DF2": 1.552, "PBEsol": 1.549}, "force_constant_eV_per_Å2": 14.9}, {"assignment": "scissor of SiH₂ on two Si", "at": "Si11", "modes": 1, "harmonic_per_cm": {"r²SCAN+rVV10": 911, "rev-vdW-DF2": 881, "PBEsol": 852}, "harmonic_with_D_per_cm": 657}, {"assignment": "scissor of GeH₂ on two Si", "at": "Ge12", "modes": 1, "harmonic_per_cm": {"r²SCAN+rVV10": 844, "rev-vdW-DF2": 814, "PBEsol": 796}, "harmonic_with_D_per_cm": 601}, {"assignment": "wag of SiH₂ on two Si", "at": "Si11", "modes": 1, "harmonic_per_cm": {"r²SCAN+rVV10": 657, "rev-vdW-DF2": 629, "PBEsol": 617}, "harmonic_with_D_per_cm": 498, "normal_intensity_km_per_mol": {"r²SCAN+rVV10": 0.0, "rev-vdW-DF2": 0.0, "PBEsol": 0.0}}, {"assignment": "twist of SiH₂ on two Si", "at": "Si11", "modes": 1, "harmonic_per_cm": {"r²SCAN+rVV10": 605, "rev-vdW-DF2": 580, "PBEsol": 577}, "harmonic_with_D_per_cm": 428, "normal_intensity_km_per_mol": {"r²SCAN+rVV10": 0.0, "rev-vdW-DF2": 0.0, "PBEsol": 0.0}}, {"assignment": "wag of GeH₂ on two Si", "at": "Ge12", "share_percent": 76, "mixed_with": "twist of GeH₂ on two Si (23%)", "modes": 1, "harmonic_per_cm": {"r²SCAN+rVV10": 588, "rev-vdW-DF2": 559, "PBEsol": 562}, "harmonic_with_D_per_cm": 422, "normal_intensity_km_per_mol": {"r²SCAN+rVV10": 0.0, "rev-vdW-DF2": 0.0, "PBEsol": 0.0}}, {"assignment": "twist of GeH₂ on two Si", "at": "Ge12", "share_percent": 76, "mixed_with": "wag of GeH₂ on two Si (23%)", "modes": 1, "harmonic_per_cm": {"r²SCAN+rVV10": 573, "rev-vdW-DF2": 549, "PBEsol": 553}, "harmonic_with_D_per_cm": 407, "normal_intensity_km_per_mol": {"r²SCAN+rVV10": 0.0, "rev-vdW-DF2": 0.0, "PBEsol": 0.0}}, {"assignment": "rock of SiH₂ on two Si", "at": "Si11", "mixed_with": "rock of GeH₂ on two Si (16%)", "coupling_percent": 5, "modes": 1, "harmonic_per_cm": {"r²SCAN+rVV10": 412, "rev-vdW-DF2": 400, "PBEsol": 380}, "harmonic_with_D_per_cm": 312, "normal_intensity_km_per_mol": {"r²SCAN+rVV10": 0.1, "rev-vdW-DF2": 0.1, "PBEsol": 0.1}}], "strongest_left_out_for_their_coupling": ["rock of GeH₂ on two Si"], "agreement": "rev-vdW-DF2's wavenumbers lie a mean 3.8% below r²SCAN+rVV10's, and it agrees on the order of 15 of 15 pairs of bands 20 to 200 cm⁻¹ apart. PBEsol's wavenumbers lie a mean 4.8% below r²SCAN+rVV10's, and it agrees on the order of 15 of 15 pairs of bands 20 to 200 cm⁻¹ apart.", "positions_Å": "Si11 7.55 7.69 13.85; Ge12 11.66 7.69 13.88; H145 6.17 7.69 14.41; H146 13.09 7.69 14.47; H161 8.49 7.69 15.00; H162 10.70 7.69 15.07"}, "after_the_step": {"moving_atoms": "GeSiH₂", "modes_given": "6 of 12", "bands": [{"assignment": "Si–H stretch of SiH on Ge and two Si", "at": "Si11", "modes": 1, "harmonic_per_cm": {"r²SCAN+rVV10": 2159, "rev-vdW-DF2": 2083, "PBEsol": 2097}, "with_anharmonicity_per_cm": 2078, "harmonic_with_D_per_cm": 1553, "bond_Å": {"r²SCAN+rVV10": 1.492, "rev-vdW-DF2": 1.505, "PBEsol": 1.506}, "force_constant_eV_per_Å2": 16.2}, {"assignment": "Ge–H stretch of GeH on three Si", "at": "Ge12", "modes": 1, "harmonic_per_cm": {"r²SCAN+rVV10": 2070, "rev-vdW-DF2": 1984, "PBEsol": 2014}, "with_anharmonicity_per_cm": 1991, "harmonic_with_D_per_cm": 1474, "normal_intensity_km_per_mol": {"r²SCAN+rVV10": 26, "rev-vdW-DF2": 25, "PBEsol": 20}, "in_plane_intensity_km_per_mol": {"PBEsol": 40}, "bond_Å": {"r²SCAN+rVV10": 1.539, "rev-vdW-DF2": 1.553, "PBEsol": 1.546}, "force_constant_eV_per_Å2": 15.1}, {"assignment": "bend of SiH on Ge and two Si", "at": "Si11", "modes": 2, "harmonic_per_cm": {"r²SCAN+rVV10": 620, "rev-vdW-DF2": 592, "PBEsol": 586}, "range_per_cm": [611, 625], "harmonic_with_D_per_cm": 460, "normal_intensity_km_per_mol": {"r²SCAN+rVV10": 0.1, "rev-vdW-DF2": 0.1, "PBEsol": 0.1}}, {"assignment": "bend of GeH on three Si", "at": "Ge12", "modes": 2, "harmonic_per_cm": {"r²SCAN+rVV10": 569, "rev-vdW-DF2": 541, "PBEsol": 542}, "range_per_cm": [561, 570], "harmonic_with_D_per_cm": 406, "normal_intensity_km_per_mol": {"r²SCAN+rVV10": 0.3, "rev-vdW-DF2": 0.2, "PBEsol": 0.2}}], "agreement": "rev-vdW-DF2's wavenumbers lie a mean 4.3% below r²SCAN+rVV10's, and it agrees on the order of 2 of 2 pairs of bands 20 to 200 cm⁻¹ apart. PBEsol's wavenumbers lie a mean 4.0% below r²SCAN+rVV10's, and it agrees on the order of 2 of 2 pairs of bands 20 to 200 cm⁻¹ apart.", "positions_Å": "Si11 8.37 7.69 13.74; Ge12 10.82 7.69 13.76; H145 7.83 7.69 15.13; H146 11.37 7.69 15.20"}, "difference_spectrum": {"about": "r²SCAN+rVV10's harmonic spectrum of the moving groups alone, after the step less before, for a field along the normal, with Gaussian lines 20 cm⁻¹ wide at half height. These are its largest peaks above 980 cm⁻¹ that come from the bands given, each as the km/mol of one line of the same height. A band that only shifts makes a loss beside a gain, though one of the two can be too low or too weak to be listed. Gases aren't included. Nor are any groups that were held, whose intensities can change by as much or more, as an adsorbate screens or turns them.", "peaks": [{"per_cm": 2199, "mostly": "Si–H stretch of SiH₂ on two Si"}, {"per_cm": 2159, "mostly": "Si–H stretch of SiH on Ge and two Si"}, {"per_cm": 2122, "loss": 9.6, "mostly": "Ge–H stretch of GeH₂ on two Si"}, {"per_cm": 2090, "mostly": "Ge–H stretch of GeH₂ on two Si"}, {"per_cm": 2069, "gain": 23, "mostly": "Ge–H stretch of GeH on three Si"}], "held_groups": "By PBEsol's forces in fields of ±0.1 V/Å, and with each bond as a local mode, the held bonds' stretches' summed normal intensity goes from 182 to 186 km/mol for 14 Si–H."}, "run_times": ["r²SCAN+rVV10 relaxation in VASP, after a rough warm-up in PBEsol, 2 runs (160 to 162 atoms): 1,104 to 1,382 s each on 32 vCPUs (AMD EPYC).", "r²SCAN+rVV10 force constants and dipole derivatives by finite differences in VASP, after a rough warm-up in PBEsol, 3 runs (160 to 162 atoms): 5,596 to 13,862 s each on 32 vCPUs (AMD EPYC).", "r²SCAN+rVV10 forces in two fields along the normal in VASP, after a rough warm-up in PBEsol, 2 runs (160 to 162 atoms): 945 to 1,149 s each on 32 vCPUs (AMD EPYC).", "rev-vdW-DF2 relaxation in VASP, after a rough warm-up in PBEsol, 2 runs (160 to 162 atoms): 979 to 1,117 s each on 16 vCPUs (AMD EPYC).", "rev-vdW-DF2 force constants and dipole derivatives by finite differences in VASP, after a rough warm-up in PBEsol, 2 runs (160 to 162 atoms): 11,550 to 12,278 s each on 16 vCPUs (AMD EPYC).", "rev-vdW-DF2 forces in two fields along the normal in VASP, after a rough warm-up in PBEsol, 2 runs (160 to 162 atoms): 1,017 to 1,525 s each on 16 vCPUs (AMD EPYC, Intel Xeon).", "PBEsol relaxation in VASP, after a rough warm-up in PBEsol, 2 runs (160 to 162 atoms): 536 to 549 s each on 16 vCPUs (AMD EPYC, Intel Xeon).", "PBEsol force constants and dipole derivatives by finite differences in VASP, after a rough warm-up in PBEsol, 2 runs (160 to 162 atoms): 4,407 to 5,387 s each on 16 vCPUs (AMD EPYC, Intel Xeon).", "PBEsol Born charges by perturbation theory in VASP, after a rough warm-up in PBEsol, 2 runs (160 to 162 atoms): 2,823 to 5,017 s each on 16 vCPUs (AMD EPYC, Intel Xeon).", "PBEsol forces in two fields along the normal in VASP, after a rough warm-up in PBEsol, 2 runs (160 to 162 atoms): 678 to 706 s each on 16 vCPUs (AMD EPYC)."]}